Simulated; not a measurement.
{"material": "amorphous Zn₇₁Ga₁₉Sn₁₀ oxide", "family": "amorphous oxide semiconductors", "design": {"base": "Zn", "second": "Sn", "second_percent": 10, "third": "Ga", "third_percent": 19, "fourth": null, "fourth_percent": 0}, "nominal_atomic_percent": {"Ga": 8.66, "O": 54.44, "Sn": 4.56, "Zn": 32.35}, "method": "One cell of this glass, which learned potentials quenched from the melt and DFT then relaxed. One cell's values scatter about the glass's. Springs kept the hot anions from pairing. So fast a quench leaves more disorder than a real glass has, and the composition may really crystallise or unmix. VASP then calculated the cells in r²SCAN+rVV10 at one k-point, without spin. A cell counts as relaxed if no force is over 0.15 eV/Å. A learned potential proposes how the ions follow a strain or a field, and directions in which it slides are pinned. That can leave one cell's modulus a fifth too high. The moduli are Voigt's averages, an upper bound. Neighbours are counted within 1.32 times the cation's usual distance to its three nearest anions, and their means are over the cations. The mean bond length averages each kind of bond's median. The formation energy is from the elements' crystals and molecules, whose runs had their own cutoff and k-meshes, with no correction. The electrons' responses are plain r²SCAN's. ε∞ is from our DFT code, by perturbation theory on a 3×3×3 mesh, with the cells as VASP had relaxed them. The ions' part of κ is VASP's, with Born charges from a finite field at one k-point. The spectrum is VASP's, of independent electrons on a 3×3×3 mesh, with the empty bands raised by HSE06's shift. Tauc's line is fitted where α is 30,000 to 200,000 per cm, and no gap is given where it ends well below the cells' lowest transitions. The index is at 633 nm, from our DFT code's ε∞, with that spectrum's dispersion.", "check_against_measurements": {"summary": "Against measurements on dense films and bulk glasses of oxides and oxynitrides, this method's mean error, and its root-mean-square error in a change, were: density 1% low and 5% (45 cases); Young's modulus 18% low and 21% (29 cases); index 1% high and 3% (34 cases); dielectric constant κ 3% low and 37% (76 cases); Tauc gap 13% low and 23% (31 cases, and 1 with no value). Over amorphous materials of all sorts, they were 1% high and 2% for 50 bond lengths, and 1% high and 13% for 53 coordination numbers. No formation energy or thermal conductivity was compared. Those cases had ε∞ from VASP's finite field at one k-point, so the index and κ with our DFT code's ε∞ haven't been compared with measurements.", "properties": {"density": {"bar": "met", "least_change_taken_as_resolved": "12%"}, "Young's modulus": {"bar": "missed, with an error in a change of 21% (23% among films), against a bar of 11% and 64% for predicting no change", "least_change_taken_as_resolved": "26%"}, "refractive index": {"bar": "missed, with an error in a change of 4.1% among films, against a bar of 3.5% and 19% for predicting no change", "least_change_taken_as_resolved": "7%"}, "dielectric constant κ": {"bar": "missed, with an error in a change of 37% (45% among films), against a bar of 15% and 90% for predicting no change", "least_change_taken_as_resolved": "57%"}, "mean bond length": {"bar": "missed, with an error in a change of 2.7% among films, against a bar of 2% and 22% for predicting no change", "least_change_taken_as_resolved": "4%"}, "mean coordination number": {"bar": "missed, with an error in a change of 13% (15% among films), against a bar of 10% and 69% for predicting no change", "least_change_taken_as_resolved": "17%"}}}, "atoms_in_the_cell": {"Ga": 8, "O": 54, "Sn": 5, "Zn": 32}, "density_g_per_cm3": 5.651, "youngs_modulus_gpa": 86.765, "mean_coordination": 4.4, "mean_bond_length_angstrom": 1.982, "formation_energy_ev_per_atom": -1.66, "static_dielectric_constant": 14.427, "refractive_index": 2.071, "bulk_modulus_gpa": 82.729, "shear_modulus_gpa": 32.736, "electronic_dielectric_constant": 4.078, "hse06_gap_between_levels_at_gamma_ev": 2.662, "failures": [], "structure_from_the_learned_potential": {"cubic_cell_side_angstrom": 10.708, "positions_angstrom": {"Ga": [[7.828, 0.627, 5.435], [10.406, 6.88, 6.113], [3.572, 7.812, 6.349], [2.468, 6.257, 1.021], [4.218, 7.268, 9.331], [9.747, 3.639, 6.055], [3.1, 2.162, 6.098], [3.822, 0.995, 9.211]], "O": [[10.183, 2.286, 7.199], [0.554, 3.722, 1.998], [3.326, 7.698, 0.19], [6.49, 4.239, 0.075], [9.353, 4.419, 10.03], [5.434, 7.949, 6.4], [10.123, 5.209, 7.052], [3.611, 6.629, 2.822], [4.3, 5.539, 8.874], [9.457, 7.218, 9.996], [2.699, 1.28, 7.784], [8.255, 9.866, 9.627], [9.425, 8.0, 5.061], [6.764, 6.568, 4.376], [7.007, 1.178, 3.873], [2.887, 3.436, 4.044], [0.336, 7.481, 7.788], [0.809, 2.261, 10.072], [4.915, 2.115, 2.037], [6.757, 0.176, 1.019], [7.432, 1.783, 6.844], [0.419, 9.403, 10.199], [1.704, 1.143, 5.072], [0.138, 3.622, 4.565], [7.417, 9.131, 3.796], [4.412, 1.017, 5.26], [8.189, 3.763, 5.118], [8.743, 5.805, 2.462], [2.601, 8.705, 5.069], [5.614, 4.212, 3.741], [9.966, 10.414, 7.538], [6.301, 7.961, 1.324], [7.978, 2.027, 9.812], [1.012, 6.886, 1.987], [5.93, 7.95, 9.2], [4.297, 9.905, 2.766], [1.388, 5.548, 10.114], [4.772, 2.336, 10.056], [2.955, 0.016, 10.51], [3.536, 6.02, 5.789], [9.302, 8.862, 1.916], [3.223, 8.284, 8.13], [3.267, 4.561, 0.926], [8.292, 7.621, 7.41], [2.163, 3.677, 6.861], [7.056, 4.854, 7.744], [8.01, 2.983, 1.778], [0.765, 6.236, 4.701], [7.223, 9.918, 6.404], [9.911, 1.034, 1.423], [5.294, 0.184, 8.5], [1.894, 0.977, 2.206], [4.835, 3.142, 6.626], [9.518, 0.546, 4.567]], "Sn": [[6.457, 2.17, 0.619], [10.469, 5.786, 9.013], [7.385, 8.082, 5.551], [1.265, 2.406, 3.411], [9.64, 8.791, 8.63]], "Zn": [[6.683, 3.69, 6.282], [1.157, 2.474, 8.183], [10.562, 7.939, 0.818], [8.138, 4.859, 0.928], [7.513, 4.824, 3.683], [8.771, 10.375, 0.756], [3.867, 4.697, 7.257], [2.035, 7.399, 3.741], [3.702, 0.633, 1.556], [0.144, 0.655, 6.132], [6.919, 6.59, 8.287], [4.087, 3.944, 2.537], [9.447, 9.459, 3.73], [4.622, 4.256, 10.209], [7.752, 7.566, 2.501], [9.655, 2.583, 0.213], [2.204, 9.108, 9.588], [4.891, 5.986, 4.328], [3.241, 10.396, 4.408], [1.521, 3.762, 0.304], [6.68, 9.129, 10.584], [6.223, 10.307, 2.859], [4.53, 8.116, 1.954], [10.606, 5.335, 2.991], [5.817, 9.312, 7.711], [1.91, 4.76, 5.247], [5.399, 2.259, 4.029], [8.768, 1.687, 2.977], [5.541, 1.284, 6.975], [0.96, 0.542, 0.466], [7.645, 3.777, 9.098], [8.611, 0.964, 8.278]]}}, "structure_relaxed_by_dft": {"cubic_cell_side_angstrom": 10.647, "positions_angstrom": {"Ga": [[7.798, 0.648, 5.454], [10.353, 6.848, 6.068], [3.51, 7.793, 6.284], [2.465, 6.227, 1.002], [4.203, 7.26, 9.266], [9.665, 3.597, 6.008], [3.062, 2.146, 6.049], [3.801, 0.992, 9.165]], "O": [[10.099, 2.259, 7.174], [0.548, 3.678, 1.934], [3.308, 7.689, 0.185], [6.488, 4.242, 0.024], [9.331, 4.381, 9.945], [5.373, 7.963, 6.276], [10.057, 5.172, 6.984], [3.599, 6.568, 2.802], [4.327, 5.537, 8.786], [9.396, 7.14, 9.94], [2.67, 1.252, 7.735], [8.21, 9.822, 9.586], [9.391, 7.998, 5.031], [6.778, 6.47, 4.382], [6.955, 1.175, 3.893], [2.836, 3.371, 4.017], [0.366, 7.433, 7.749], [0.822, 2.209, 10.036], [4.878, 2.11, 2.036], [6.701, 0.181, 1.039], [7.39, 1.801, 6.866], [0.402, 9.345, 10.159], [1.68, 1.117, 5.043], [0.099, 3.576, 4.494], [7.357, 9.072, 3.777], [4.385, 0.978, 5.248], [8.129, 3.665, 5.015], [8.714, 5.804, 2.398], [2.492, 8.674, 5.028], [5.563, 4.178, 3.758], [9.944, 10.339, 7.526], [6.27, 7.836, 1.277], [7.982, 1.999, 9.844], [1.001, 6.84, 1.966], [5.921, 7.914, 9.122], [4.262, 9.828, 2.764], [1.431, 5.502, 10.023], [4.76, 2.342, 9.995], [2.941, 0.006, 10.462], [3.487, 5.99, 5.74], [9.241, 8.85, 1.898], [3.198, 8.275, 8.069], [3.277, 4.534, 0.91], [8.264, 7.534, 7.371], [2.107, 3.663, 6.829], [7.05, 4.788, 7.66], [7.922, 3.068, 1.847], [0.743, 6.184, 4.646], [7.253, 9.846, 6.412], [9.85, 1.08, 1.518], [5.29, 0.181, 8.481], [1.886, 0.882, 2.228], [4.778, 3.139, 6.571], [9.48, 0.578, 4.563]], "Sn": [[6.432, 2.189, 0.641], [10.446, 5.738, 8.935], [7.358, 8.022, 5.521], [1.211, 2.34, 3.366], [9.574, 8.722, 8.59]], "Zn": [[6.603, 3.708, 6.16], [1.125, 2.438, 8.149], [10.473, 7.881, 0.83], [8.104, 4.936, 0.827], [7.474, 4.716, 3.537], [8.711, 10.384, 0.775], [3.795, 4.681, 7.214], [2.003, 7.365, 3.691], [3.7, 0.62, 1.539], [0.166, 0.615, 6.124], [6.891, 6.499, 8.279], [4.045, 3.944, 2.546], [9.394, 9.449, 3.701], [4.629, 4.264, 10.125], [7.714, 7.532, 2.495], [9.661, 2.646, 0.327], [2.175, 9.063, 9.525], [4.89, 5.974, 4.323], [3.161, 10.351, 4.36], [1.59, 3.708, 0.269], [6.636, 9.089, 10.536], [6.165, 10.27, 2.89], [4.514, 8.071, 1.932], [10.542, 5.285, 2.958], [5.8, 9.268, 7.644], [1.88, 4.725, 5.194], [5.333, 2.231, 4.023], [8.697, 1.788, 3.057], [5.502, 1.307, 6.961], [0.935, 0.494, 0.49], [7.655, 3.678, 8.982], [8.558, 0.932, 8.281]]}}, "run_times": ["r²SCAN response to a field in our DFT code, 4 runs (99 to 103 atoms): 27 to 35 s each on one H100."]}